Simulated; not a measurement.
{"material": "amorphous Sb₈Te₈₂Se₁₀", "nominal_atomic_percent": {"Sb": 8.0, "Se": 10.0, "Te": 82.0}, "how_its_cells_were_made": "A learned potential (a NEP) cooled 6 melts of about 100 atoms (starting temperature 1200 K) at 0.7 to 2.1 K/ps, under 0.3 GPa, and another, PET-MAD, annealed them. VASP, in r²SCAN+rVV10 without spin, then relaxed each glass's atoms and volume at 0 K. The melts were cooled under a load, which was chosen to bring six trial glasses near their measured densities. So fast a quench leaves more disorder than a real glass has, and the composition may really crystallise or unmix.", "cell": "Number 2 of 6. One cell's values scatter about the glass's.", "atoms_in_the_cell": {"Sb": 8, "Se": 10, "Te": 82}, "structure": {"method": "A learned potential's quench, last relaxed in r²SCAN+rVV10 by our DFT code.", "cubic_cell_side_angstrom": 15.221, "positions_angstrom": {"Sb": [[6.25, 13.31, 3.55], [14.57, 6.88, 3.58], [4.57, 13.46, 14.04], [10.43, 4.24, 5.05], [8.56, 12.35, 0.63], [15.01, 4.79, 12.81], [2.49, 11.66, 4.31], [4.94, 10.37, 1.19]], "Se": [[15.03, 2.27, 12.26], [6.96, 10.85, 2.85], [9.39, 0.54, 10.38], [10.77, 12.51, 2.29], [4.81, 13.56, 11.44], [7.28, 14.48, 1.42], [6.22, 11.45, 14.25], [11.12, 2.25, 7.34], [3.97, 13.48, 7.61], [3.73, 12.89, 2.28]], "Te": [[15.14, 13.06, 6.7], [0.71, 13.31, 9.78], [13.6, 0.74, 0.69], [1.7, 0.63, 8.71], [13.92, 1.74, 6.56], [5.7, 3.51, 8.92], [10.18, 6.92, 11.34], [6.46, 11.2, 10.64], [1.68, 7.37, 5.95], [11.61, 4.31, 12.81], [6.59, 8.37, 5.42], [9.1, 4.49, 0.61], [12.81, 10.48, 12.37], [2.92, 3.28, 7.29], [2.61, 5.09, 13.32], [11.68, 3.36, 9.7], [2.43, 11.64, 13.81], [14.3, 4.19, 0.34], [1.29, 4.32, 2.05], [12.68, 6.24, 5.69], [1.4, 8.68, 1.41], [2.16, 5.01, 9.38], [12.25, 1.57, 13.25], [0.54, 3.71, 5.72], [0.6, 9.96, 6.64], [7.26, 12.79, 8.51], [3.5, 5.93, 0.95], [14.45, 2.19, 9.34], [9.85, 13.23, 9.44], [2.8, 1.58, 11.46], [15.1, 10.9, 2.32], [7.86, 5.13, 7.45], [8.8, 5.81, 3.07], [5.94, 5.24, 11.16], [12.18, 9.27, 8.61], [13.67, 9.47, 4.4], [12.14, 2.82, 3.33], [4.66, 1.45, 2.69], [8.77, 13.57, 5.39], [1.28, 9.59, 10.91], [4.76, 11.48, 6.13], [5.38, 6.29, 6.92], [1.08, 13.28, 0.44], [10.27, 11.29, 5.18], [2.79, 10.27, 8.58], [13.53, 13.29, 4.26], [9.94, 13.6, 13.59], [7.24, 8.62, 9.85], [9.62, 9.28, 14.82], [5.37, 0.78, 10.77], [9.1, 7.45, 6.07], [3.2, 0.85, 4.93], [9.84, 10.51, 7.94], [8.41, 1.96, 4.72], [11.55, 6.42, 8.9], [0.32, 8.19, 13.97], [5.32, 0.19, 6.64], [12.57, 13.77, 7.57], [13.69, 13.47, 14.57], [3.79, 5.49, 3.76], [15.18, 15.15, 3.01], [10.55, 0.47, 3.85], [3.4, 9.02, 3.83], [14.65, 7.64, 10.14], [6.44, 3.51, 15.08], [12.77, 8.21, 14.18], [4.58, 7.59, 9.73], [10.35, 8.29, 2.43], [8.65, 1.65, 8.22], [6.17, 7.65, 0.72], [12.47, 6.31, 1.52], [5.96, 3.71, 3.63], [3.91, 8.69, 12.35], [8.79, 4.54, 11.76], [11.83, 10.56, 0.95], [15.17, 5.83, 7.81], [13.28, 13.69, 10.3], [9.93, 1.02, 14.9], [10.05, 10.75, 12.28], [3.31, 2.57, 14.16], [6.63, 7.89, 13.17], [7.67, 1.68, 13.31]]}}, "density": {"method": "The volume that VASP's r²SCAN+rVV10 gave after the learned potential's quench.", "known_error": "It was about 4% under the measured density in 32 chalcogenide glasses and films.", "g_per_cm3": 5.76}, "thermal_conductivity": {"method": "Calculated by the harmonic theory of Allen and Feldman, in r²SCAN+rVV10 without spin, by our plane-wave PAW DFT code. That relaxed the cell's atoms again at its volume, to 0.003 eV/Å, and found its force constants by perturbation theory, at 300 eV and Γ. They were interpolated to 4×4×4 wavevectors. The long-ranged forces of the Born charges are left out in this cell, where the filled and empty levels at that k-point, which may be a defect's, lie within 0.5 eV, and the levels there are smeared by 0.05 eV. A mode's diffusivity sums its couplings to the others by the heat flux, and we gave that sum's delta function a Gaussian's standard deviation of 0.26 meV, which is four spacings of the lower half of the modes. The modes have Bose–Einstein statistics, and the structure is frozen at every temperature. Anharmonicity, the long free paths of sound waves, any electrons' heat and a film's interfaces are left out.", "known_error": "It usually reads low, and it failed its check on changes. For about 35 chalcogenide glasses and films at room temperature, it gave a median of about 0.75 of the measured value, and 0.6 to 1.15 for eight in ten. Most bulk selenides read about 0.7, as did Ge₂Sb₂Te₅, the best-measured film, while one laboratory's films and two Te-rich glasses mostly read high. It followed the changes among bulk Ge–Ga–Se glasses, but among like tellurides it did worse than assuming none. Other temperatures are unchecked, and many such glasses soften or crystallise below 600 K.", "cautions": ["Some of these results are doubtful; see the notes after them."], "at_300_k_w_per_m_k": 0.152, "along_x_y_and_z_at_300_k_w_per_m_k": [0.169, 0.149, 0.138], "by_temperature_w_per_m_k": {"100 K": 0.144, "150 K": 0.148, "200 K": 0.15, "250 K": 0.151, "300 K": 0.152, "400 K": 0.152, "500 K": 0.152, "600 K": 0.153}, "notes_on_the_results": {"cautions": ["In this cell, some interpolated modes away from Γ are imaginary, and are left out."]}}, "notes_on_the_results": {"remarks": ["2 of the 6 melts showed Bragg peaks at first, and ended amorphous only when cooled again, faster."]}, "run_times": ["r²SCAN+rVV10 relaxation, perturbation theory and Allen–Feldman sums in our DFT code (100 atoms): 4,684 s on 16 vCPUs (Intel Xeon)."]}